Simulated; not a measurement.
{"step": "Ta((CH3)3CN)(N(CH3)2)3* → Ta((CH3)3CN)(N(CH3)2)2* + N(CH3)2*", "face": "ε-TaN(10-11)", "about": "Part of a network of reactions for the thermal atomic layer deposition of TaN on itself. The slab was cut from the crystal at rev-vdW-DF2's lattice (a = 5.210, c = 2.913 Å), and is 9.2 Å thick, with its lowest 58% of atoms held and N outermost. In rev-vdW-DF2 it had the lowest surface energy of 12 endings with the film's own formula, of 4 low-index faces that aren't polar, each in its smallest cell. In rev-vdW-DF2's tests of this slab with Cl, CO and an adatom, a finer k-mesh than the energies' moved an energy of adsorption by up to 0.02 eV (0.7%), a wider cell (where the site was the same) by 0.006 eV (0.3%), and more held layers by 0.03 eV (1.1%), where the percentages are of those energies' mean size. Vibrations are taken on a rigid slab, so by the reduced mass the stretch of a bond to one of its N, other than H's, can be a quarter or more too low. The film is taken to be this form of the crystal, though it may grow in another, or be amorphous.", "method": "Plane-wave PAW DFT in our DFT code. rev-vdW-DF2 made the structures and vibrations, from starts that learned potentials proposed, and r²SCAN+rVV10, optB88-vdW and RPBE are single points on those structures. optB88-vdW is close kin to rev-vdW-DF2, so their agreement shows little, and RPBE has no dispersion, so it binds large fragments too weakly. A star marks what is adsorbed. Each fragment is alone in its cell on a clean face, where a film that grows is crowded and rough. Energies are electronic, with no zero-point energy unless they say so. The slab is Ta84N84, with its lowest 98 atoms held, in a cell of 1.96 nm² by 27.5 Å, with a dipole correction. Its k-mesh is 2×2 shifted for structures and 2×2 shifted for energies, which are extrapolated from a Gaussian smearing of 0.2 eV. Each energy had a search for lower electronic states. rev-vdW-DF2's also tested for a magnet, and the other methods have spin only where it found one. Wavenumbers are with the slab held still, so by the reduced mass the stretch of a bond to one of its atoms is too low, by up to about half where that atom is much the lighter. Reactants and products are each at their lowest found, and apart, from runs that aren't among those timed here. For a metal complex that any cycle doses, a whole silane, H2, O2, O3 and N2O, that is only among the forms in which it lands from the gas. Free molecules and solids were relaxed in rev-vdW-DF2 too, in cells and meshes of their own, and each method has one cutoff for them and the slab. Atoms count as bonded within 1.22 times the sum of their covalent radii plus 0.1 Å, and hollows of different stacking aren't told apart.", "search": "The learned potential PET-MAD began 18 scans and 40 guesses with the bonds half made, and refined the lowest, which it also tried at 24 other places. Another learned potential climbed from 32 copies of the lowest tops. DFT tried 4 of the lowest paths, and a lower one may exist. Moves between sites and conformers are taken to be faster than the step. One calculator jumped between all these structures, which is the likely cause of any warning on its trajectory's energy.", "known_errors": ["Against 15 barriers of small molecules on Ru, Rh, Ir and NiAl, derived from measurements (three are those of functionals that match molecular beams, one of them RPBE), the mean absolute error was 0.41 eV (46% of the mean size) in rev-vdW-DF2, 0.50 (55%) in r²SCAN+rVV10, 0.35 (39%) in optB88-vdW and 0.16 (18%) in RPBE. On average rev-vdW-DF2 put the 7 from the gas 0.56 eV (77%) too low, the 5 splittings on the surface 0.29 eV (31%) too low and the 3 recombinations 0.28 eV (22%) too high. In rev-vdW-DF2, 29 differences between them of over 0.2 eV (0.87 on average) were 58% off, and 86% had the right sign. So rev-vdW-DF2 missed our pass mark (0.2 eV and 25%, with differences under 50% off and 85% right in sign). RPBE met it. Trends between faces are barely tested. No measured case had a halogen, a precursor or a large ligand, or was on Mo or a silicide.", "In all 26 whole reactions that were checked against tabulated enthalpies (of metal halides, carbonyls and RuO₄), all four methods put the way from the gaseous precursor to the film too far uphill, by a mean 1.6 to 1.9 eV a molecule (47% to 57% of the mean size). Their spread doesn't show this error, and how it's shared among the steps is unknown.", "A random 162 steps were searched again on PET-MAD alone, about three times as hard and from another seed. In rev-vdW-DF2 its top was over 0.1 eV lower (about 14% of a typical barrier) in 24, and that much higher in 11. Only 10 of the lower ones were converged saddles that lead to the products, and those were at most 0.5 eV lower.", "As a test of the program alone, VASP made r²SCAN+rVV10 single points on the same structures for 1099 steps of smaller fragments without spin. Its barriers differed from our DFT code's by a mean 0.004 eV (0.6% of their mean size), and by at most 0.03."], "outcome": "The top is a saddle that was converged on DFT's forces, with a negative curvature along its mode. DFT relaxations from its two sides gave the structures before and after it. Those could stop at 0.05 eV/Å, so either may be a shelf and no true minimum.", "top_above_the_reactants_eV": {"rev-vdW-DF2": 0.05, "r²SCAN+rVV10": 0.08, "optB88-vdW": 0.04, "RPBE": -0.06, "range": "0.14 eV, of values near zero (0.04 eV without RPBE)"}, "top_above_the_free_molecule_eV": {"rev-vdW-DF2": -3.98, "r²SCAN+rVV10": -4.51, "optB88-vdW": -4.27, "RPBE": -1.1, "range": "3.41 eV, 98% of their mean size (0.53 eV without RPBE)", "signs": "agree"}, "reaction_energy_eV": {"rev-vdW-DF2": -1.96, "r²SCAN+rVV10": -2.07, "optB88-vdW": -1.94, "RPBE": -1.86, "range": "0.21 eV, 11% of their mean size (0.13 eV without RPBE)", "signs": "agree"}, "rates": {"about": "By transition-state theory, at kT/h over the highest in free energy of the top and the two sides, with no tunnelling, diffusion or count of equivalent paths. Where two fragments meet, a constant is per site, and is to be multiplied by both coverages. The adsorbate's atoms vibrate harmonically on a rigid slab, with imaginary modes and those under 50 cm⁻¹ raised to that, which understates the entropy of what is loosely bound.", "°C": [200, 300, 400], "forward": {"rev-vdW-DF2_zero_point_change_to_the_top_eV": -0.06, "rev-vdW-DF2_prefactor_over_the_top_at_300_°C_per_s": "8.8e+12", "log10_rate_constant_per_s": {"rev-vdW-DF2": [13.0, 13.0, 13.0], "r²SCAN+rVV10": [12.7, 12.8, 12.9], "optB88-vdW": [13.0, 13.1, 13.1], "RPBE": [13.0, 13.1, 13.1], "range": [0.3, 0.3, 0.2], "range_without_RPBE": [0.3, 0.3, 0.2]}}, "backward": {"rev-vdW-DF2_zero_point_change_to_the_top_eV": 0.05, "rev-vdW-DF2_prefactor_over_the_top_at_300_°C_per_s": "9.0e+11", "log10_rate_constant_per_s": {"rev-vdW-DF2": [-10.1, -6.2, -3.6], "r²SCAN+rVV10": [-11.5, -7.4, -4.6], "optB88-vdW": [-9.8, -6.0, -3.3], "RPBE": [-9.0, -5.3, -2.7], "range": [2.5, 2.1, 1.9], "range_without_RPBE": [1.7, 1.4, 1.3]}}, "from_the_gas": {"about": "Of an ideal gas that is trapped at every collision, and then either leaves or takes this step, on 15 sites a nm².", "collisions_per_site_and_s_at_10_Pa": [4100.0, 3700.0, 3500.0], "log10_chance_per_collision": {"rev-vdW-DF2": [0.0, 0.0, 0.0], "r²SCAN+rVV10": [0.0, 0.0, 0.0], "optB88-vdW": [0.0, 0.0, 0.0], "RPBE": [-0.2, -1.5, -2.5], "range": [0.2, 1.5, 2.5], "range_without_RPBE": [0.0, 0.0, 0.0]}}}, "in_rev-vdW-DF2": {"apart": {"Ta((CH3)3CN)(N(CH3)2)3*": "Ta to 4 Ta; N to 1 Ta (×2)", "Ta((CH3)3CN)(N(CH3)2)2*": "Ta to 1 N and 4 Ta; N to 1 Ta (×2)", "N(CH3)2*": "N to 1 Ta"}, "along_the_path": {"before": {"eV_against_the_top_on_the_structures_mesh": -0.02, "parting_Ta1–N29_Å": 2.54, "bonded": "Ta to 1 N and 2 Ta; H to 1 Ta; N to 1 Ta (×2)"}, "top": {"eV_against_the_top_on_the_structures_mesh": 0.0, "parting_Ta1–N29_Å": 2.89, "bonded": "Ta to 1 N and 2 Ta; H to 1 Ta; N to 1 Ta (×2)"}, "after": {"eV_against_the_top_on_the_structures_mesh": -0.15, "parting_Ta1–N29_Å": 3.83, "bonded": "Ta to 1 N and 2 Ta; H to 1 Ta; N to 1 Ta (×2)"}}, "at_the_top": {"bonds_to_the_slab_Å": {"Ta1–N(s)": [2.02], "Ta1–Ta(s)": [3.27, 3.28], "H3–Ta(s)": [2.26], "N20–Ta(s)": [2.27], "N29–Ta(s)": [2.16]}, "own_bonds_Å": {"C2–C6": 1.55, "C6–C7": 1.54, "C6–C11": 1.54, "Ta1–N15": 1.8, "C6–N15": 1.45, "Ta1–N20": 2.2, "C16–N20": 1.48, "N20–C21": 1.49, "C25–N29": 1.48, "N29–C30": 1.48, "Ta1–N38": 2.0, "C34–N38": 1.46, "N38–C39": 1.46}, "bader_charge_e": -0.1, "bader_charges_e": {"Ta1": 2.34, "C2": -0.06, "C6": 0.42, "C7": 0.03, "C11": 0.02, "N15": -1.19, "C16": 0.29, "N20": -1.18, "C21": 0.28, "C25": 0.3, "N29": -1.14, "C30": 0.29, "C34": 0.31, "N38": -1.14, "C39": 0.34}, "work_function_eV": {"clean": 4.27, "with_it": 3.39}, "d_band_centre_of_the_bonded_atoms_when_clean_eV": 0.83, "largest_move_of_a_slab_atom_Å": 0.17, "wavenumbers_cm-1": "49i 43 60 66 76 83 90 95 110 122 137 143 158 168 175 187 198 207 214 222 237 240 240 263 282 288 291 295 302 306 322 328 336 342 355 358 379 434 477 487 493 506 535 555 792 870 871 893 904 944 962 1000 1004 1008 1035 1040 1062 1071 1076 1079 1094 1113 1117 1120 1131 1133 1178 1182 1200 1206 1217 1240 1290 1339 1364 1372 1379 1389 1395 1401 1405 1410 1412 1416 1419 1425 1428 1431 1433 1435 1438 1441 1442 1447 1448 1452 1459 1462 1482 2742 2862 2868 2872 2876 2879 2893 2910 2914 2925 2929 2931 2934 2938 2947 2955 2966 2968 2991 3006 3012 3013 3020 3028 3036 3045 3062", "structure_Å": "Ta1 0.00 0.00 1.98; C2 4.12 -0.48 2.17; H3 4.09 -1.20 1.31; H4 4.08 0.58 1.86; H5 5.08 -0.65 2.69; C6 2.93 -0.84 3.09; C7 3.13 -0.10 4.43; H8 3.13 0.99 4.29; H9 2.33 -0.37 5.13; H10 4.09 -0.39 4.88; C11 2.97 -2.35 3.34; H12 2.16 -2.65 4.03; H13 3.93 -2.63 3.79; H14 2.86 -2.91 2.40; N15 1.66 -0.45 2.52; C16 -0.29 -3.12 2.40; H17 0.73 -3.20 2.01; H18 -0.25 -2.99 3.50; H19 -0.84 -4.05 2.18; N20 -0.98 -1.96 1.78; C21 -2.37 -1.97 2.30; H22 -2.87 -2.91 2.01; H23 -2.37 -1.90 3.41; H24 -2.95 -1.14 1.89; C25 2.00 2.89 2.41; H26 2.85 2.34 1.99; H27 2.29 3.96 2.52; H28 1.79 2.50 3.42; N29 0.81 2.74 1.55; C30 -0.29 3.49 2.20; H31 -1.25 3.29 1.69; H32 -0.11 4.58 2.19; H33 -0.40 3.17 3.25; C34 -2.42 1.21 3.29; H35 -2.66 1.22 2.21; H36 -2.51 2.25 3.66; H37 -3.18 0.59 3.80; N38 -1.08 0.68 3.52; C39 -0.73 0.73 4.93; H40 0.28 0.33 5.09; H41 -0.76 1.77 5.31; H42 -1.44 0.14 5.53; Ta(s) 1.50 0.20 -0.93; Ta(s) -0.85 -1.97 -0.49; N(s) -0.30 0.02 -0.02; Ta(s) 4.79 -0.09 -0.53; Ta(s) 1.16 3.57 -0.42"}}, "notes": ["Whatever has over nine atoms other than H is in a wider cell than the rest. Each energy is taken against its own cell's clean slab.", "In RPBE the top lies below the reactants or the products, so the barrier is only the rise to the higher of those."], "run_times": ["a search for a fragment's poses with the learned potential PET-MAD (210 atoms): 3,317 s on 16 vCPUs (AMD EPYC).", "a search for a step's saddles with the learned potential PET-MAD (210 atoms): 1,364 s on 16 vCPUs (AMD EPYC).", "rev-vdW-DF2 search for a saddle and its ends in our DFT code, with the learned potential PET-MAD choosing the steps, 2 runs (210 atoms): 3,357 to 5,733 s each on 16 vCPUs (AMD EPYC, Intel Xeon).", "rev-vdW-DF2 relaxation of a slab in our DFT code (168 atoms): 202 s on 16 vCPUs (Intel Xeon).", "a run of our DFT code that needed more memory, 2 runs (168 to 210 atoms): 312 to 433 s each on 16 vCPUs (AMD EPYC).", "rev-vdW-DF2 single point on a slab in our DFT code, with a search for lower electronic states, 2 runs (168 to 210 atoms): 890 to 903 s each on 32 vCPUs (AMD EPYC).", "r²SCAN+rVV10 single point on a slab in our DFT code, with a search for lower electronic states, 2 runs (168 to 210 atoms): 605 to 1,000 s each on 16 vCPUs (AMD EPYC, Intel Xeon).", "optB88-vdW single point on a slab in our DFT code, with a search for lower electronic states, 2 runs (168 to 210 atoms): 166 to 496 s each on 16 vCPUs (AMD EPYC, Intel Xeon).", "RPBE single point on a slab in our DFT code, with a search for lower electronic states, 2 runs (168 to 210 atoms): 152 to 431 s each on 16 vCPUs (AMD EPYC, Intel Xeon).", "rev-vdW-DF2 single point on a slab in our DFT code, with a search for lower electronic states (168 atoms): 192 s on 16 vCPUs (AMD EPYC).", "searches for saddles and their ends with a learned potential, and not DFT (210 atoms): 33 s on one shared H100.", "rev-vdW-DF2 force constants of an adsorbate by finite differences in our DFT code, 7 runs (210 atoms): 3,547 to 12,006 s each on 16 vCPUs (AMD EPYC, Intel Xeon)."]}